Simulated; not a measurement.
{"formula": "LaCeMo2O8", "space_group": "I-4", "property": "electric field gradients and quadrupole couplings", "method": {"name": "r²SCAN+U (U = 1 eV on Ce and 2.7 eV on Mo)", "program": "dft", "known_error": "In our tests on 74 crystals, none a known magnet or with a U, 83 quadrupole couplings lay typically 10% from the measured ones, but small ones can be far off, and in four salts with nearly degenerate d orbitals Fe's Mössbauer splittings were mostly 1.6 to 3 times too large."}, "notes": ["The gradients are for atoms at rest. Vzz is the tensor's principal value of largest size. A coupling is the size of eQVzz/h, for the isotope's tabulated quadrupole moment Q (Stone, IAEA, INDC(NDS)-0833, 2021). A site's number counts its element's sites in the structure's order.", "Spin–orbit coupling is left out, which can move the gradients at and beside Ce. In our tests it moved some heavy elements' by next to nothing, and Bi's in Bi₂Se₃ by over half.", "The gradients are those of the magnetic state, whose order, uneven filling of the orbitals or slight distortion can give a site a gradient or an asymmetry that the structure's symmetry forbids. Where it makes a site's atoms differ, the largest is given. An NQR line leaves out the hyperfine field of that order, which would split it.", "The remaining notes are on the crystal's structure and ground state.", "The gap in r²SCAN+U may be too narrow, but a U on Mo or W can also open a gap in a crystal that is really a metal.", "r²SCAN+U can choose the wrong magnetic order, or give one to a crystal that really has none."], "caution": "Some of these results are doubtful; see the notes after them.", "values": {"sites": {"La": {"Vzz_1e21_V_per_m2": -1.02, "asymmetry": 0.0, "Vzz_axis": "along c", "isotope": "139La", "quadrupole_coupling_size_MHz": 5.1, "highest_NQR_line_MHz": 1.09}, "Ce": {"Vzz_1e21_V_per_m2": null}, "Mo1": {"Vzz_1e21_V_per_m2": -4.32, "asymmetry": 0.0, "isotope": "95Mo", "quadrupole_coupling_size_MHz": 2.3, "highest_NQR_line_MHz": 0.69}, "Mo2": {"Vzz_1e21_V_per_m2": -2.75, "asymmetry": 0.0, "isotope": "95Mo", "quadrupole_coupling_size_MHz": 1.46, "highest_NQR_line_MHz": 0.438}, "O1": {"Vzz_1e21_V_per_m2": -3.99, "asymmetry": 1.0, "isotope": "17O", "quadrupole_coupling_size_MHz": 2.47, "highest_NQR_line_MHz": 0.654}, "O2": {"Vzz_1e21_V_per_m2": 3.94, "asymmetry": 0.93, "isotope": "17O", "quadrupole_coupling_size_MHz": 2.44, "highest_NQR_line_MHz": 0.653}}}, "structure": {"cell": {"a": 5.392, "c": 11.606}, "sites": [["La", "2a", 0, 0, 0], ["Ce", "2c", 0, 0.5, 0.25], ["Mo", "2b", 0, 0, 0.5], ["Mo", "2d", 0, 0.5, 0.75], ["O", "8g", 0.1555, 0.2527, 0.4205], ["O", "8g", 0.1598, 0.7513, 0.8285]], "relaxed_in": "r²SCAN+U (U = 1 eV on Ce and 2.7 eV on Mo)", "starting_structure": "a calculated one from the Alexandria database"}, "ground_state": {"method": "r²SCAN+U", "program": "dft", "energy_above_hull_meV_per_atom": 45, "magnetic_order": "ferromagnetic"}, "notes_on_the_results": {"notes": ["In 10²¹ V/m², Vzz comes out as −1.15 (asymmetry 0.00) at Ce. That isn't given as a value, since the f shell may be partly filled, and this calculation can't be relied on for which of its orbitals are filled.", "Where the asymmetry is near 1, Vzz's sign and axis say little.", "The remaining notes are on the crystal's structure and ground state.", "The electrons with a U may settle in several states, and this is the lowest that a search found in this cell."]}, "run_times": {"this_property": ["r²SCAN+U single point with electric field gradients (12 atoms, 256 k-points, spin-polarised): 16 s on 16 vCPUs (AMD EPYC)."]}}